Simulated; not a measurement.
{"formula": "GaN", "space_group": "P6_3mc", "property": "the optical frequencies, with the atoms that move in each", "method": {"name": "lattice dynamics at Γ, starting from the crystal as relaxed in vdW-DF3-opt2", "program": "VASP 6.6.1", "run_in": "vdW-DF3-opt2", "as_run": ["VASP calculated the vibrations at Γ from displacements in vdW-DF3-opt2, for the relaxed crystal."], "in_general": "The harmonic frequencies at the zone centre of the primitive cell are calculated in the ground state's own method and magnetic order, for a metal or an insulator. They leave out the longitudinal shift, anharmonicity and the rest of the zone, so they can't show that a crystal is stable. Against 15 or more crystals' measurements, r²SCAN's and HSE06's highest frequency was typically 2 or 3% off, more if soft. Our DFT code gives the force constants, or VASP the forces on displaced atoms, from which our own scripts take them. The scripts impose the crystal's symmetry and the acoustic sum rule, and find the modes."}, "notes": ["VASP calculated the vibrations at Γ from displacements in vdW-DF3-opt2, for the relaxed crystal."], "values": {"lowest_optical_vibration_at_Γ_in_cm⁻¹": 135, "highest_vibration_at_Γ_without_the_longitudinal_shift_in_cm⁻¹": 667}, "structure": {"cell": {"a": 3.201, "c": 5.22}, "sites": [["Ga", "2b", "1/3", "2/3", 0], ["N", "2b", "1/3", "2/3", 0.3763]], "relaxed_in": "vdW-DF3-opt2", "starting_structure": "a calculated one from the Materials Project"}, "notes_on_the_results": {"notes": ["Optical vibrations at Γ in cm⁻¹, each with the element that has the largest share of its kinetic energy: 135 (×2, 88% Ga), 326 (100% Ga), 515 (83% N), 536 (×2, 83% N), 544 (×2, 88% N), 667 (100% N). In a polar crystal these are the transverse frequencies.", "Each element's frequency in cm⁻¹, if one of its atoms moved in every primitive cell, all in step, with the other atoms held, as a root mean square over sites and directions: Ga 241 and N 528. That leaves out the forces between an atom and its own copies, the nearest 3.2 Å away, so an atom that moved alone could be far faster. The root mean square of all the frequencies at Γ, with the three acoustic ones as zero, is 410 cm⁻¹."]}, "run_times": {"this_calculation": ["VASP, vdW-DF3-opt2 forces in one displaced cell for Γ phonons, 4 runs (4 atoms, 405 k-points): 33 to 41 s each on 16 vCPUs, summing to 2.5 min."]}}